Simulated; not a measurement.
{"formula": "Au5In", "space_group": "C2/m", "property": "plasma frequency and Fermi velocity", "method": {"name": "r²SCAN", "program": "The DFT code and BoltzTraP2 26.3.1", "known_error": "In our tests on 28 metals, its plasma frequencies missed the measured ones by 13% in the median and were mostly too high, most of all in the magnets Fe and FeSn, at 1.7 and 2.6 times the measured."}, "notes": ["BoltzTraP2 interpolated the bands from 4521 irreducible k-points. The sums over the Fermi surface are at 300 K, without spin–orbit coupling. The plasma frequency is Drude's, unscreened. All electrons are taken to have one mean free path λ, which isn't calculated. Correlations that make electrons heavier are left out."], "structure": {"cell": {"a": 9.423, "b": 4.134, "c": 5.91, "beta": 109.4}, "sites": [["Au", "2a", 0, 0, 0], ["Au", "4i", 0.3295, 0, 0.669], ["Au", "4i", 0.3379, 0, 0.1674], ["In", "2c", 0, 0, 0.5]], "relaxed_in": "r²SCAN", "starting_structure": "a calculated one from the Alexandria database"}, "values": {"plasma_frequency_eV": 8.13, "rms_fermi_velocity_1e5_m_per_s": 12.7, "resistivity_times_mean_free_path_1e-16_ohm_m2": 9.66, "lowest_plasma_frequency_eV": 8.06, "highest_plasma_frequency_eV": 8.24, "resistivity_times_mean_free_path_along_best_axis_1e-16_ohm_m2": 9.35, "resistivity_times_mean_free_path_along_worst_axis_1e-16_ohm_m2": 9.88}, "ground_state": {"method": "r²SCAN", "program": "dft", "energy_above_hull_meV_per_atom": 5, "magnetic_order": "none"}, "notes_on_the_results": {"notes": ["The plasma frequency is 8.24 eV along b, 8.08 at 3° from [101] and 8.06 at 20° from c, with a root mean square of 8.13. On their own k-mesh, these sums have 0.28 states per eV and atom at the Fermi level.", "The resistivity times λ is 9.35 × 10⁻¹⁶ Ω m² along b, 9.76 at 6° from [101] and 9.88 at 21° from [10−1], with a harmonic mean of 9.66."]}, "run_times": {"this_property": ["r²SCAN single point with band energies (6 atoms, 480 k-points, bands at 186 k-points): 18 s on 4 vCPUs (AMD EPYC).", "r²SCAN single point with band energies, 10 runs (6 atoms, 480 k-points): from 10 s (bands at 523 k-points) to 16 s (bands at 1,131 k-points) on 16 vCPUs (AMD EPYC), summing to 2.2 min.", "BoltzTraP2, band interpolation and Boltzmann transport, 3 runs (6 atoms, 4 bands): from 10 s (523 irreducible k-points) to 18 s (1,513 irreducible k-points) on 4 vCPUs (AMD EPYC), summing to 41 s.", "BoltzTraP2, band interpolation and Boltzmann transport (6 atoms, 4 bands, 4,521 irreducible k-points): 86 s on 32 vCPUs (AMD EPYC).", "Together these used 86 vCPU-minutes."]}}